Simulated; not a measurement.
{"formula": "CdSnSb2", "space_group": "I-42d", "property": "Bader charges", "method": {"name": "r²SCAN+rVV10, with Bader's analysis of the density", "program": "our DFT code", "known_error": "In our tests on over 100 crystals, our DFT code's and VASP's mean charges of an element differed by 0.01 e in the median, and by about 0.3 e at most, in perchlorates, where our DFT code's match a calculation with all the electrons."}, "notes": ["A Bader charge is not an oxidation state: in a salt it's usually smaller, and in an alloy it also counts how the atoms share the space.", "Our own script averages the atoms' charges, and gives any maximum of the density on a bond between two like atoms of a non-metal or metalloid to those atoms.", "Electrons between the atoms, as in an electride, count as an atom's unless the density has a maximum there.", "The values leave out spin–orbit coupling."], "caution": "The crystal's structure or ground state is in some doubt; see the notes after the results.", "structure": {"cell": {"a": 6.531, "c": 12.904}, "sites": [["Cd", "4a", 0, 0, 0], ["Sn", "4b", 0, 0, 0.5], ["Sb", "8d", 0.2481, 0.25, 0.125]], "relaxed_in": "r²SCAN+rVV10", "starting_structure": "a calculated one from the Materials Project"}, "values": {"mean_charges_e": {"Cd": 0.33, "Sn": 0.39, "Sb": -0.36}, "mean_basin_volumes_Å3": {"Cd": 26.6, "Sn": 30.8, "Sb": 40.1}}, "ground_state": {"method": "r²SCAN+rVV10", "program": "our DFT code", "energy_above_hull_meV_per_atom": 0, "magnetic_order": "none"}, "notes_on_the_results": {"notes": ["The remaining notes are on the crystal's structure and ground state.", "The ground state's bands, in r²SCAN+rVV10, touch or overlap only slightly, and that functional can close a real gap."]}, "run_times": {"this_property": ["Our DFT code, r²SCAN+rVV10 single point with Bader charges (8 atoms, 392 k-points): 43 s on 4 vCPUs (AMD EPYC)."]}}